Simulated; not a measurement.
{"formula": "Pd4GaAl3", "space_group": "R-3m", "property": "orbital make-up of the electronic states", "method": {"name": "r²SCAN, with Löwdin's projections of the states", "program": "our DFT code", "known_error": "In our tests on 61 crystals, our DFT code and VASP agreed within 0.05 eV on a centre and 1 point on a share nine times in ten, but another choice of orbitals often changes a share by 10 to 60% of itself, and typically moves a centre by 0.1 eV, or by 0.3 for an early metal's d and 0.7 for a metal's p."}, "notes": ["Our DFT code projects the states on free atoms' orbitals, made orthogonal by Löwdin's method, and our own script averages over energy, so counts and shares are approximate.", "A shell's centre is the mean energy of the middle 80% of its filled states, over all its element's atoms, and its marks are the means around their 10% and 90% points. Its count includes its share of the bonds, so a formally empty shell has one too.", "Energies are from the Fermi level, and states are counted down to −12 eV, or −17 for Ga 4s, Ga 4p and Al 3p. A shell may have gaps between its marks, so its centre is a mean and needn't be a level. Weight in a distant band can pull a mark far out, and the centre too.", "Densities of states are of both spins, and are converged to about 5%, except beside narrow peaks and in dips. Those at the Fermi level are averaged over about 0.1 eV, so beside a steep edge they take in its tail.", "The rest of the states lies in shells that aren't named, such as most elements' outer s, or in no orbital, as between the atoms. Most metals' empty p shells aren't projected on, so their neighbours' counts and shares take in part of that weight."], "values": {"filled_shells": {"Pd 4d": {"electrons_per_atom": 9.4, "centre_eV": -4.06, "lower_mark_eV": -6.0, "upper_mark_eV": -2.2}, "Ga 4s": {"electrons_per_atom": 1.0, "centre_eV": -7.94, "lower_mark_eV": -10.0, "upper_mark_eV": -2.7}, "Ga 4p": {"electrons_per_atom": 2.2, "centre_eV": -4.31, "lower_mark_eV": -7.9, "upper_mark_eV": -0.7}, "Al 3p": {"electrons_per_atom": 2.1, "centre_eV": -4.38, "lower_mark_eV": -8.3, "upper_mark_eV": -0.7}}, "states_at_the_fermi_level_per_eV_per_atom": 0.3, "mean_states_per_eV_per_atom_in_ranges_from_the_fermi_level": {"−1.5 to 0 eV": 0.39, "−0.3 to 0 eV": 0.34, "0 to 0.3 eV": 0.29, "0 to 1.5 eV": 0.23}, "shares_at_the_fermi_level_percent": {"Al 3p": 36, "Pd 4d": 33, "Ga 4p": 12, "Ga 4s": 3, "the rest": 15}, "states_at_the_fermi_level_per_eV_per_atom_of_its_element": {"Pd 4d": 0.2, "Ga 4s": 0.077, "Ga 4p": 0.29, "Al 3p": 0.29}}, "structure": {"cell": {"a": 4.319, "c": 21.175}, "sites": [["Pd", "6c", 0, 0, 0.1257], ["Pd", "6c", 0, 0, 0.3758], ["Ga", "3a", 0, 0, 0], ["Al", "3b", 0, 0, 0.5], ["Al", "6c", 0, 0, 0.2495]], "relaxed_in": "r²SCAN", "starting_structure": "a calculated one from the Alexandria database"}, "ground_state": {"method": "r²SCAN", "program": "our DFT code", "energy_above_hull_meV_per_atom": 51, "magnetic_order": "none"}, "notes_on_the_results": {"notes": ["Within 1.5 eV of the Fermi level the density of states, per eV and atom and averaged over about 0.1 eV, is highest (0.68) at −1.05 eV. It stays above half of that from −1.23 to −0.48 eV. Within 1.5 eV of the Fermi level it is lowest (0.16) at the lower end of that range.", "The remaining notes are on the crystal's structure and ground state.", "Another structure of this formula, one from OQMD in space group R3, lies 49 meV per atom below the crystal."]}, "run_times": {"this_property": ["Our DFT code, r²SCAN single point with density of states (8 atoms, 10×10×10 k-mesh, 18×18×18 k-mesh for the density of states): 36 s on 16 vCPUs (Intel Xeon)."]}}